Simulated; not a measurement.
{"formula": "TiNi3", "space_group": "P6_3/mmc", "property": "the elastic constants, and the bulk, shear and Young's moduli", "method": {"name": "small strains, starting from the crystal as relaxed in optB86b-vdW", "program": "VASP 6.6.1", "run_in": "optB86b-vdW", "as_run": ["VASP strained the relaxed crystal, in optB86b-vdW."], "in_general": "The cell is strained slightly along each independent direction, its atoms are relaxed, and the elastic constants are read from the stresses, in the ground state's own method and magnetic order. The moduli are Hill's means for a dense polycrystal at 0 K. They say how a perfect crystal gives at first, and nothing of when it yields or breaks. Our DFT code, VASP or ABINIT gives the forces and stresses, and our own scripts fit the constants to them. Outside our DFT code they also relax the atoms, and they correct VASP's stress for its cutoff."}, "notes": ["VASP strained the relaxed crystal, in optB86b-vdW."], "structure": {"cell": {"a": 5.066, "c": 8.266}, "sites": [["Ti", "2a", 0, 0, 0], ["Ti", "2c", "1/3", "2/3", 0.25], ["Ni", "6g", 0.5, 0, 0], ["Ni", "6h", 0.8283, 0.6566, 0.25]], "relaxed_in": "optB86b-vdW", "starting_structure": "a measured one from the Crystallography Open Database"}, "values": {"bulk_modulus_in_GPa": 205, "shear_modulus_in_GPa": 103, "Young's_modulus_in_GPa": 265}, "notes_on_the_results": {"notes": ["Elastic constants in GPa (atoms relaxed under strains of about 2%, x along a and y in the plane of a and b): C₁₁ = 354, C₁₂ = 140, C₁₃ = 119, C₃₃ = 382, C₄₄ = 88.7.", "A polycrystal, by Hill's mean: bulk modulus 205 GPa, shear modulus 103 GPa, Young's modulus 265 GPa, Poisson's ratio 0.28."]}, "run_times": {"this_calculation": ["The learned potential PET-OMat, finite-difference Hessian to precondition DFT's relaxation, 4 runs (16 atoms): 9 to 11 s each on 4 vCPUs (Intel Xeon), summing to 41 s.", "VASP, optB86b-vdW relaxation in a fixed cell for the elastic constants, 4 runs (16 atoms, 1,008 k-points): from 17 min (2 steps) to 2.4 h (7 steps) on 32 vCPUs, summing to 4.1 h.", "Together these used 130 vCPU-hours."]}}